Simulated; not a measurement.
{"formula": "Ba2HfIrO6", "space_group": "R-3m", "property": "plasma frequency and Fermi velocity", "method": {"name": "r²SCAN", "program": "The DFT code and BoltzTraP2 26.3.1", "known_error": "In our tests on 28 metals, its plasma frequencies missed the measured ones by 13% in the median and were mostly too high, most of all in the magnets Fe and FeSn, at 1.7 and 2.6 times the measured."}, "notes": ["BoltzTraP2 interpolated the bands from 213 irreducible k-points. The sums over the Fermi surface are at 300 K, without spin–orbit coupling. The plasma frequency is Drude's, unscreened. All electrons are taken to have one mean free path λ, which isn't calculated. Correlations that make electrons heavier are left out.", "These are the figures of the magnetic order that is given, and can change much with that order.", "The remaining notes are on the crystal's structure and ground state.", "Without a U, r²SCAN can turn an insulating oxide or halide with moments into a metal.", "The magnetic orders were compared without spin–orbit coupling, which is strong on Ir, and can change which is lowest.", "r²SCAN can give a metal moments that are too large, or that the real one lacks, and can choose the wrong order."], "caution": "The crystal's structure or ground state is in some doubt; see the notes after the results.", "values": {"plasma_frequency_eV": 0.97, "rms_fermi_velocity_1e5_m_per_s": 1.23, "resistivity_times_mean_free_path_1e-16_ohm_m2": 71.8, "lowest_plasma_frequency_eV": 0.75, "highest_plasma_frequency_eV": 1.05, "resistivity_times_mean_free_path_along_best_axis_1e-16_ohm_m2": 61.5, "resistivity_times_mean_free_path_along_worst_axis_1e-16_ohm_m2": 108, "spin_polarisation_of_current_percent": -100}, "structure": {"cell": {"a": 5.873, "c": 29.062}, "sites": [["Ba", "6c", 0, 0, 0.1329], ["Ba", "6c", 0, 0, 0.2838], ["Hf", "6c", 0, 0, 0.407], ["Ir", "3a", 0, 0, 0], ["Ir", "3b", 0, 0, 0.5], ["O", "18h", 0.1564, 0.8436, 0.4569], ["O", "18h", 0.1625, 0.8375, 0.0388]], "relaxed_in": "r²SCAN", "starting_structure": "a calculated one from the Alexandria database"}, "ground_state": {"method": "r²SCAN", "program": "dft", "energy_above_hull_meV_per_atom": 69, "magnetic_order": "ferromagnetic"}, "notes_on_the_results": {"notes": ["The plasma frequency is 1.05 eV in the ab plane and 0.75 along c, with a root mean square of 0.97.", "The resistivity times λ is 61.5 × 10⁻¹⁶ Ω m² in the ab plane and 108 along c, with a harmonic mean of 71.8.", "The mean plasma frequency is 0.00 eV for the majority spin and 0.97 eV for the minority spin, which add in squares. In these sums the two spins have 0.00 and 0.34 states per eV and atom. With one relaxation time, the current's spin polarisation is 100%, in favour of the minority spin.", "The remaining notes are on the crystal's structure and ground state.", "The Ir ions lie on a symmetry axis and, by a rough count from the net moment, may have their d level partly filled. Uniform strains that split it led to no clearly lower state, but no run started from a Jahn–Teller distortion that alternates from ion to ion. So r²SCAN could have missed a gap that needs such a distortion, or an order of the orbitals or charges.", "Spin–orbit coupling takes the ground state's density of states at the Fermi level from 0.34 to 0.26 per eV per atom."]}, "run_times": {"this_property": ["r²SCAN single point with band energies, 5 runs (20 atoms, 392 k-points, spin-polarised): from 35 s (bands at 35 k-points) to 99 s (bands at 320 k-points) on 16 vCPUs (Intel Xeon), summing to 5.4 min.", "BoltzTraP2, band interpolation and Boltzmann transport, 3 runs (20 atoms, 7 bands): from 2 s (35 irreducible k-points) to 2 s (213 irreducible k-points) on 4 vCPUs (AMD EPYC), summing to 6 s.", "Together these used 87 vCPU-minutes."]}}